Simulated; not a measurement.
{"series": "dissociative adsorption, as the face changes (reaction: Al(CH₃)₃(g) → Al(CH₃)₂* + CH₃*; crystal: Ge; cover of the other sites: H)", "what_changes": "the face", "about": "These values are gathered from the members' own records, and the series may have further members that aren't given here. A pair of members is compared in the methods that have both. The methods disagree on it if two put it in opposite orders, each by more than any stated margin, and it's otherwise too close to tell if one is within that margin. Signs are counted likewise. A percentage is null where the mean size is within the margin. Agreement between methods doesn't show that they're right.", "quantities": [{"quantity": "the adsorption energy, in eV", "methods_and_checks": ["Plane-wave PAW DFT on slabs in the DFT code, with no zero-point terms. A learned potential proposed the structures, r²SCAN+rVV10 converged them, and any other method is a single point on those. This sort of step missed our check against measurements. Against 3 measured activation energies of hydrides' and HCl's sticking on Si(001) and Ge(001), with zero-point terms added and the lowest of our mechanisms for each, r²SCAN+rVV10 was off by 0.33 eV on average (98% of their mean size), and too low in each. On the same structures the error was 0.26 eV (77%) in HSE06-D3(BJ), 0.21 eV (62%) in rev-vdW-DF2, 0.19 eV (57%) in RPBE. An apparent activation energy of sticking is only a rough measure of the saddle's energy from the gas. RPBE has no dispersion term, so can put a state that dispersion binds, as it does a large adsorbed molecule, far too high. The methods' agreement is therefore also counted without it. A value “on a cluster” is a hybrid's on the slab, corrected to the named method on a cluster that is cut from it, and so isn't independent of that hybrid's."], "members": [{"member": "(001)-2×1, at the two atoms of one dimer (bare Ge and bare Ge)", "r²SCAN+rVV10": -0.83, "HSE06-D3(BJ)": -0.93, "rev-vdW-DF2": -0.68, "RPBE": 0.08, "ωB97M-V on a cluster": -0.84}, {"member": "(110), at two bonded surface atoms (bare Ge and bare Ge)", "note": "Its own record lists a doubt.", "r²SCAN+rVV10": -0.73, "HSE06-D3(BJ)": -0.82, "rev-vdW-DF2": -0.58, "RPBE": 0.07, "ωB97M-V on a cluster": -0.77}], "agreement": {"margin": 0.03, "all methods but RPBE and ωB97M-V on a cluster": {"on_each_member's_sign": {"agree": 2, "disagree": 0}, "on_each_pair's_order": {"agree": 1, "disagree": 0}}, "all methods": {"on_each_member's_sign": {"agree": 0, "disagree": 2}, "on_each_pair's_order": {"agree": 0, "disagree": 0, "too_close_to_tell": 1}}, "HSE06-D3(BJ) against r²SCAN+rVV10": {"on_each_member's_sign": {"agree": 2, "disagree": 0}, "on_each_pair's_order": {"agree": 1, "disagree": 0}, "mean_difference": -0.095, "mean_absolute_difference_as_percent_of_the_mean_size": 12.2, "mean_absolute_difference_in_changes_between_members_as_percent_of_their_mean_size": 10.0}, "rev-vdW-DF2 against r²SCAN+rVV10": {"on_each_member's_sign": {"agree": 2, "disagree": 0}, "on_each_pair's_order": {"agree": 1, "disagree": 0}, "mean_difference": 0.15, "mean_absolute_difference_as_percent_of_the_mean_size": 19.2, "mean_absolute_difference_in_changes_between_members_as_percent_of_their_mean_size": 0.0}, "RPBE against r²SCAN+rVV10": {"on_each_member's_sign": {"agree": 0, "disagree": 2}, "on_each_pair's_order": {"agree": 0, "disagree": 0, "too_close_to_tell": 1}, "mean_difference": 0.855, "mean_absolute_difference_as_percent_of_the_mean_size": 109.6, "mean_absolute_difference_in_changes_between_members_as_percent_of_their_mean_size": 110.0}, "ωB97M-V on a cluster against r²SCAN+rVV10": {"on_each_member's_sign": {"agree": 2, "disagree": 0}, "on_each_pair's_order": {"agree": 1, "disagree": 0}, "mean_difference": -0.025, "mean_absolute_difference_as_percent_of_the_mean_size": 3.2, "mean_absolute_difference_in_changes_between_members_as_percent_of_their_mean_size": 30.0}}}, {"quantity": "the reaction energy, in eV", "methods_and_checks": ["Plane-wave PAW DFT on slabs in the DFT code, with no zero-point terms. A learned potential proposed the structures, r²SCAN+rVV10 converged them, and any other method is a single point on those. This sort of step missed our check against measurements. Against 3 measured activation energies of hydrides' and HCl's sticking on Si(001) and Ge(001), with zero-point terms added and the lowest of our mechanisms for each, r²SCAN+rVV10 was off by 0.33 eV on average (98% of their mean size), and too low in each. On the same structures the error was 0.26 eV (77%) in HSE06-D3(BJ), 0.21 eV (62%) in rev-vdW-DF2, 0.19 eV (57%) in RPBE. An apparent activation energy of sticking is only a rough measure of the saddle's energy from the gas. RPBE has no dispersion term, so can put a state that dispersion binds, as it does a large adsorbed molecule, far too high. The methods' agreement is therefore also counted without it. A value “on a cluster” is a hybrid's on the slab, corrected to the named method on a cluster that is cut from it, and so isn't independent of that hybrid's."], "members": [{"member": "(001)-2×1, at the two atoms of one dimer (bare Ge and bare Ge)", "note": "In RPBE another of its products lies lower.", "r²SCAN+rVV10": -2.01, "HSE06-D3(BJ)": -2.15, "rev-vdW-DF2": -1.64, "RPBE": -0.91}, {"member": "(110), at two bonded surface atoms (bare Ge and bare Ge)", "note": "Its own record lists a doubt.", "r²SCAN+rVV10": -1.91, "HSE06-D3(BJ)": -2.1, "rev-vdW-DF2": -1.52, "RPBE": -0.75, "ωB97M-V on a cluster": -2.01}], "agreement": {"margin": 0.03, "all methods but RPBE and ωB97M-V on a cluster": {"on_each_member's_sign": {"agree": 2, "disagree": 0}, "on_each_pair's_order": {"agree": 1, "disagree": 0}}, "all methods": {"on_each_member's_sign": {"agree": 2, "disagree": 0}, "on_each_pair's_order": {"agree": 1, "disagree": 0}}, "HSE06-D3(BJ) against r²SCAN+rVV10": {"on_each_member's_sign": {"agree": 2, "disagree": 0}, "on_each_pair's_order": {"agree": 1, "disagree": 0}, "mean_difference": -0.165, "mean_absolute_difference_as_percent_of_the_mean_size": 8.4, "mean_absolute_difference_in_changes_between_members_as_percent_of_their_mean_size": 50.0}, "rev-vdW-DF2 against r²SCAN+rVV10": {"on_each_member's_sign": {"agree": 2, "disagree": 0}, "on_each_pair's_order": {"agree": 1, "disagree": 0}, "mean_difference": 0.38, "mean_absolute_difference_as_percent_of_the_mean_size": 19.4, "mean_absolute_difference_in_changes_between_members_as_percent_of_their_mean_size": 20.0}, "RPBE against r²SCAN+rVV10": {"on_each_member's_sign": {"agree": 2, "disagree": 0}, "on_each_pair's_order": {"agree": 1, "disagree": 0}, "mean_difference": 1.13, "mean_absolute_difference_as_percent_of_the_mean_size": 57.7, "mean_absolute_difference_in_changes_between_members_as_percent_of_their_mean_size": 60.0}}}]}